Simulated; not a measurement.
{"material": "amorphous Zr₀.₆Ta₀.₄O₂.₂ on GaN", "family": "amorphous insulators on GaN and silicon carbide", "design": {"channel": "GaN", "host": "Zr", "guest": "Ta", "share": 0.4, "nitrogen": 0}, "what": "one cell of amorphous Zr₀.₆Ta₀.₄O₂.₂", "formula": "Ta12Zr18O66", "method": "Quenched from the melt with the learned potential PET-MAD, which also gave the vibrations, and relaxed with its cell in r²SCAN (our DFT code). The gap with vibrations is from one snapshot, so its difference from the gap at rest is noisy. A gap is at Γ. It passes over one filled level for every 20 anions, and up to as many empty ones that are spread over fewer than ten atoms. The optical permittivity is from r²SCAN in VASP.", "check_against_measurements": {"summary": "Barriers for holes were compared with 18 photoemission values from three groups, mostly of simple oxides on GaN. A change of insulator within one group's values was 0.63 eV off, against 1.03 eV for predicting no change, but among the metal oxides alone it was hardly better than predicting no change. Barriers for electrons failed the same check (1.6 eV off, no better than no change), and oxynitrides, the interface's own dipole and the other properties are unchecked.", "properties": {"barrier for holes": {"bar": "missed, with an error in a change of 0.63 eV, where 0.5 was allowed and predicting no change gives 1.03", "least_change_taken_as_resolved": "0.65 eV"}}, "failed": {"barrier for electrons": "an error in a change of 1.63 eV, against a bar of 0.50 and 1.60 for predicting no change"}}, "known_limit": "Against 12 measured cases on GaN and SiC, ten of this method's conduction edges were within about 0.8 eV, as often high as low. MgO's was about 3 eV too low, and that of an oxide of Al and Ti 1.5 eV too high. So a change in the barrier for electrons between insulators was no better than predicting none.", "caveats": ["By our own rule, a cell is partly crystallised if its cations' strongest Bragg peak is over half a perfect crystal's. Glassy ones have 0.15 to 0.4 of it, and some lie between.", "The hybrid's gaps of these glasses can miss those of real films by about 2 eV either way. Silica's is 9.9 eV against a measured 8.9 (Afanas'ev and Stesmans, 2000), and MgO's barriers on GaN are 2.3 eV for holes and 0.1 for electrons, against a measured 1.2 and 2.8 (Supardan and colleagues, 2019)."], "quench_ps": 14.1, "partly_crystallised": false, "density_g_cm3": 6.256, "optical_permittivity_zz": 4.324, "gap_ev": {"r2scan": 4.211, "hse06": 5.306, "dielectric_dependent_pbe0": 5.899, "dielectric_dependent_pbe0_with_vibrations": 5.703}, "cations": {"Ta": {"anions_around": 5.75, "median_bond_angstrom": 1.963}, "Zr": {"anions_around": 6.778, "median_bond_angstrom": 2.162}}, "largest_force_left_ev_angstrom": 0.027, "structure_from_learned_potential": {"lattice_angstrom": [[11.009, 0.0, 0.0], [0.0, 11.009, 0.0], [0.0, 0.0, 11.009]], "sites_fractional": [["O", 0.5408, 0.4954, 0.1758], ["Ta", 0.4033, 0.5356, 0.2702], ["O", 0.7607, 0.3096, 0.2201], ["O", 0.2203, 0.1296, 0.7697], ["Zr", 0.4129, 0.187, 0.2709], ["O", 0.118, 0.1818, 0.525], ["O", 0.7226, 0.1966, 0.7514], ["Zr", 0.2721, 0.7866, 0.4634], ["O", 0.5373, 0.2603, 0.1402], ["O", 0.9799, 0.7455, 0.3037], ["O", 0.4211, 0.1933, 0.9186], ["O", 0.0308, 0.3408, 0.0948], ["O", 0.9266, 0.7302, 0.8316], ["O", 0.3436, 0.3747, 0.2987], ["Ta", 0.4211, 0.8377, 0.1764], ["Zr", 0.6272, 0.7188, 0.4435], ["O", 0.7705, 0.4783, 0.8033], ["O", 0.8503, 0.7438, 0.5874], ["Zr", 0.3285, 0.3017, 0.813], ["O", 0.386, 0.0194, 0.1696], ["O", 0.9773, 0.4476, 0.88], ["O", 0.3305, 0.6794, 0.6013], ["Zr", 0.0791, 0.7907, 0.9228], ["Zr", 0.8598, 0.3175, 0.7929], ["Zr", 0.4621, 0.8235, 0.6669], ["O", 0.498, 0.5924, 0.3933], ["O", 0.3047, 0.9242, 0.5899], ["O", 0.2623, 0.4816, 0.895], ["O", 0.577, 0.4377, 0.9322], ["O", 0.5781, 0.817, 0.2339], ["O", 0.8135, 0.0363, 0.0692], ["O", 0.2444, 0.0259, 0.9913], ["Zr", 0.9749, 0.1196, 0.4293], ["Ta", 0.6369, 0.3824, 0.0789], ["O", 0.6216, 0.6699, 0.6197], ["Zr", 0.8534, 0.5899, 0.9229], ["O", 0.454, 0.6789, 0.7923], ["O", 0.9592, 0.3315, 0.6436], ["Zr", 0.1813, 0.0092, 0.1868], ["O", 0.8088, 0.9363, 0.8187], ["O", 0.4169, 0.4573, 0.738], ["O", 0.2686, 0.3059, 0.6333], ["O", 0.9236, 0.9765, 0.5331], ["O", 0.098, 0.7878, 0.51], ["Zr", 0.738, 0.9266, 0.21], ["O", 0.7725, 0.1909, 0.4854], ["O", 0.4777, 0.8195, 0.4744], ["O", 0.4544, 0.1802, 0.6592], ["Zr", 0.7443, 0.0801, 0.9052], ["Ta", 0.8527, 0.6242, 0.2237], ["Zr", 0.6128, 0.2405, 0.5991], ["O", 0.8369, 0.0798, 0.2846], ["O", 0.9913, 0.248, 0.2948], ["O", 0.4207, 0.9568, 0.7917], ["O", 0.2055, 0.4933, 0.1389], ["Ta", 0.42, 0.0203, 0.9434], ["Zr", 0.589, 0.5352, 0.761], ["O", 0.17, 0.2855, 0.921], ["Ta", 0.9383, 0.8251, 0.4643], ["O", 0.3556, 0.1092, 0.4194], ["Zr", 0.2942, 0.1099, 0.5863], ["Ta", 0.1097, 0.1034, 0.9009], ["O", 0.6259, 0.4075, 0.6311], ["O", 0.7848, 0.524, 0.0889], ["Zr", 0.1395, 0.3545, 0.2578], ["Ta", 0.1172, 0.3685, 0.5843], ["O", 0.2474, 0.6241, 0.3514], ["Ta", 0.7628, 0.7988, 0.7327], ["Ta", 0.6965, 0.1947, 0.3303], ["Zr", 0.9031, 0.1988, 0.1264], ["O", 0.0573, 0.9523, 0.8467], ["O", 0.0692, 0.9986, 0.3321], ["O", 0.7681, 0.2721, 0.9913], ["O", 0.426, 0.8504, 0.0116], ["Ta", 0.1162, 0.4476, 0.9868], ["O", 0.6987, 0.6879, 0.8488], ["O", 0.77, 0.847, 0.3774], ["Zr", 0.1368, 0.6695, 0.2094], ["O", 0.9447, 0.1739, 0.8801], ["O", 0.7494, 0.6006, 0.35], ["O", 0.0501, 0.0911, 0.0795], ["O", 0.2293, 0.1922, 0.2181], ["Ta", 0.2987, 0.5942, 0.7507], ["O", 0.0004, 0.5353, 0.2422], ["O", 0.2131, 0.7183, 0.8356], ["O", 0.3623, 0.6735, 0.162], ["O", 0.1166, 0.419, 0.4278], ["O", 0.6076, 0.0613, 0.2686], ["O", 0.1599, 0.5124, 0.6701], ["O", 0.6338, 0.8933, 0.6711], ["O", 0.5911, 0.0249, 0.9749], ["O", 0.2741, 0.8556, 0.2861], ["O", 0.8129, 0.7678, 0.1321], ["O", 0.5547, 0.255, 0.4086], ["O", 0.1308, 0.8278, 0.0994], ["O", 0.0384, 0.6186, 0.0176]]}, "structure_after_r2scan": {"lattice_angstrom": [[10.734, 0.212, -0.106], [0.212, 10.984, -0.053], [-0.106, -0.053, 10.967]], "sites_fractional": [["O", 0.5211, 0.4989, 0.1544], ["Ta", 0.3892, 0.5302, 0.2726], ["O", 0.7664, 0.3219, 0.2106], ["O", 0.2923, 0.1005, 0.8156], ["Zr", 0.408, 0.1764, 0.2958], ["O", 0.112, 0.1683, 0.5506], ["O", 0.7309, 0.1889, 0.7492], ["Zr", 0.2607, 0.7765, 0.4641], ["O", 0.5534, 0.2604, 0.1693], ["O", 0.9795, 0.7455, 0.2858], ["O", 0.5046, 0.1596, 0.9162], ["O", 0.0345, 0.3366, 0.088], ["O", 0.9293, 0.7479, 0.8217], ["O", 0.3413, 0.367, 0.3034], ["Ta", 0.4118, 0.8275, 0.1868], ["Zr", 0.6299, 0.7348, 0.4299], ["O", 0.7447, 0.487, 0.8518], ["O", 0.8481, 0.7548, 0.5581], ["Zr", 0.3857, 0.3006, 0.8322], ["O", 0.3728, 0.9973, 0.224], ["O", 0.9747, 0.4652, 0.8825], ["O", 0.3332, 0.6715, 0.5961], ["Zr", 0.0833, 0.8066, 0.912], ["Zr", 0.843, 0.3307, 0.8003], ["Zr", 0.4655, 0.8105, 0.6543], ["O", 0.5007, 0.5906, 0.3779], ["O", 0.3064, 0.9198, 0.6005], ["O", 0.2666, 0.4874, 0.8899], ["O", 0.5331, 0.3899, 0.9317], ["O", 0.5797, 0.8035, 0.2249], ["O", 0.8142, 0.0401, 0.0484], ["O", 0.2678, 0.0468, 0.0261], ["Zr", 0.9643, 0.1338, 0.4403], ["Ta", 0.629, 0.3886, 0.0779], ["O", 0.6006, 0.6513, 0.5947], ["Zr", 0.8472, 0.62, 0.9336], ["O", 0.4562, 0.6746, 0.7912], ["O", 0.9451, 0.3474, 0.6488], ["Zr", 0.1722, 0.003, 0.2015], ["O", 0.7781, 0.9573, 0.8052], ["O", 0.4266, 0.4538, 0.7207], ["O", 0.2427, 0.2918, 0.692], ["O", 0.8972, 0.9904, 0.5295], ["O", 0.0866, 0.7932, 0.5128], ["Zr", 0.7152, 0.9421, 0.18], ["O", 0.7783, 0.2085, 0.4689], ["O", 0.4579, 0.8149, 0.4475], ["O", 0.4629, 0.2013, 0.6739], ["Zr", 0.6978, 0.0908, 0.9107], ["Ta", 0.8499, 0.6209, 0.2191], ["Zr", 0.6248, 0.2418, 0.5963], ["O", 0.8228, 0.0891, 0.2638], ["O", 0.9893, 0.2408, 0.2913], ["O", 0.4744, 0.9311, 0.795], ["O", 0.2083, 0.487, 0.139], ["Ta", 0.4218, 0.0052, 0.937], ["Zr", 0.595, 0.5449, 0.7407], ["O", 0.2164, 0.2848, 0.9408], ["Ta", 0.9365, 0.8493, 0.4385], ["O", 0.3616, 0.1202, 0.4538], ["Zr", 0.2917, 0.1079, 0.6148], ["Ta", 0.1309, 0.1206, 0.9175], ["O", 0.6751, 0.3991, 0.6466], ["O", 0.7712, 0.5189, 0.0872], ["Zr", 0.1338, 0.3561, 0.2628], ["Ta", 0.1093, 0.3694, 0.6049], ["O", 0.2382, 0.6114, 0.3528], ["Ta", 0.7779, 0.818, 0.7117], ["Ta", 0.6877, 0.2073, 0.3117], ["Zr", 0.9011, 0.202, 0.1171], ["O", 0.0862, 0.9728, 0.843], ["O", 0.043, 0.9868, 0.3435], ["O", 0.7618, 0.2657, 0.9809], ["O", 0.4025, 0.8487, 0.0214], ["Ta", 0.1227, 0.4449, 0.9843], ["O", 0.7029, 0.7057, 0.8136], ["O", 0.77, 0.8525, 0.3448], ["Zr", 0.1366, 0.6764, 0.1942], ["O", 0.9809, 0.2097, 0.8725], ["O", 0.746, 0.6033, 0.3455], ["O", 0.0522, 0.0893, 0.0752], ["O", 0.2211, 0.1827, 0.2412], ["Ta", 0.2987, 0.5906, 0.7494], ["O", 0.9966, 0.5255, 0.24], ["O", 0.2183, 0.7272, 0.8263], ["O", 0.3436, 0.6691, 0.1598], ["O", 0.1178, 0.3935, 0.4408], ["O", 0.5955, 0.0619, 0.2784], ["O", 0.1533, 0.523, 0.6635], ["O", 0.6383, 0.8738, 0.61], ["O", 0.5905, 0.9814, 0.0267], ["O", 0.2425, 0.8345, 0.2847], ["O", 0.8195, 0.7438, 0.0887], ["O", 0.5521, 0.26, 0.4164], ["O", 0.1236, 0.8427, 0.0905], ["O", 0.0522, 0.6282, 0.0161]]}, "run_times": ["r²SCAN and HSE06 on the channel's crystal in our DFT code (4 atoms): 11 s on 16 vCPUs (Intel Xeon).", "melt, quench and vibrations of the glass with PET-MAD, 6 runs (96 atoms): 2,016 to 2,925 s each on 4 vCPUs (AMD EPYC).", "r²SCAN relaxation of the glass in our DFT code, 6 runs (96 atoms): 234 to 653 s each on 16 vCPUs (AMD EPYC, Intel Xeon).", "levels of the glass in our DFT code, once with HSE06 and twice with dielectric-dependent PBE0, 6 runs (96 atoms): 194 to 673 s each on 16 vCPUs (AMD EPYC, Intel Xeon).", "melt and quench of the insulator on the channel with PET-MAD, 10 runs (273 atoms): 609 to 1,527 s each on 16 vCPUs (AMD EPYC, Intel Xeon).", "r²SCAN relaxation of the stack in our DFT code, 10 runs (363 atoms): 343 to 1,102 s each on 16 vCPUs (AMD EPYC, Intel Xeon)."]}